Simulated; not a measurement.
{"formula": "Sr4MgSi2N6", "space_group": "Fddd", "property": "electronic permittivity and Born charges", "method": {"name": "HSE06 perturbation theory, with the ions held, on the structure from r²SCAN", "program": "dft", "known_error": "In our tests of HSE06 on 19 crystals without moments, the electronic permittivity was typically 2% from the measured one, and at worst 35% too low."}, "notes": ["The indices and the reflectance, at normal incidence, hold well below the gap and above the vibrations, and the polarisability is by Clausius and Mossotti's relation. A single permittivity is a mean over directions, and the single index and the reflectance follow from the mean electronic permittivity. The principal indices are listed lowest first, and the birefringence is their spread.", "Tensors have x along a and y in the plane of a and b, and a Born tensor is that of the atom at its site's listed position, with a row for each direction of the field. An element's sites are numbered in the structure's order.", "The structure's stability wasn't tested in HSE06.", "The remaining notes are on the crystal's structure and ground state.", "The gap in r²SCAN is typically 20 to 30% too narrow, by our tests."], "caution": "Some of these results are doubtful; see the notes after them.", "values": {"electronic_permittivity": 4.51, "refractive_index": 2.12, "principal_refractive_indices": [2.104, 2.127, 2.138], "birefringence": 0.034, "reflectance_below_the_gap": 0.129, "electronic_polarisability_Å3_per_formula_unit": 25.8, "electronic_permittivity_tensor": [[4.57, 0, 0], [0, 4.43, 0], [0, 0, 4.53]], "born_charges_e": [{"site": "Sr1", "mean": 2.51, "tensor": [[2.44, 0.18, 0], [0.27, 2.54, 0], [0, 0, 2.54]]}, {"site": "Sr2", "mean": 2.43, "tensor": [[2.23, 0.14, 0], [0.23, 2.56, 0], [0, 0, 2.51]]}, {"site": "Mg", "mean": 1.73, "tensor": [[2.42, 0, 0], [0, 1.06, 0], [0, 0, 1.71]]}, {"site": "Si", "mean": 2.44, "tensor": [[3.32, 0, 0], [0, 1.55, 0.14], [0, 0.04, 2.45]]}, {"site": "N1", "mean": -2.76, "tensor": [[-3.22, 0, 0.04], [0, -2.86, 0], [0.02, 0, -2.21]]}, {"site": "N2", "mean": -2.74, "tensor": [[-2.99, 0.01, 0.58], [-0.01, -2.16, 0.08], [0.59, 0.07, -3.07]]}]}, "structure": {"origin_choice": 2, "cell": {"a": 7.737, "b": 10.449, "c": 19.828}, "sites": [["Sr", "16g", 0.125, 0.125, 0.2912], ["Sr", "16g", 0.125, 0.125, 0.4741], ["Mg", "8a", 0.125, 0.125, 0.125], ["Si", "16e", 0.4675, 0.125, 0.125], ["N", "16f", 0.125, 0.4979, 0.125], ["N", "32h", 0.0871, 0.3707, 0.4456]], "relaxed_in": "r²SCAN", "starting_structure": "a guess, made by putting other elements into another crystal's structure, and relaxing or resizing it with learned potentials"}, "ground_state": {"method": "r²SCAN", "program": "dft", "energy_above_hull_meV_per_atom": 0, "magnetic_order": "none"}, "notes_on_the_results": {"notes": ["Those differ slightly, which adds to the error of any difference between the runs, and can by itself fail a check.", "The field's first k-mesh was too coarse, so HSE06's response is from a finer one."]}, "run_times": {"this_property": ["HSE06 single point (26 atoms, 15 k-points): 17 s on 16 vCPUs (AMD EPYC).", "HSE06 DFPT permittivity and Born charges with their ground state (26 atoms, 15 k-points): 15 min on 32 vCPUs (AMD EPYC).", "r²SCAN DFPT permittivity and Born charges with their ground state (26 atoms, 15 k-points): 73 s on 16 vCPUs (AMD EPYC).", "r²SCAN DFPT permittivity and Born charges with their ground state (26 atoms, 48 k-points, further k-points of its own for the field's response): 25 s on 16 vCPUs (AMD EPYC).", "HSE06 DFPT permittivity and Born charges with their ground state (26 atoms, 63 k-points, further k-points of its own for the field's response): 2.7 min on 32 vCPUs (AMD EPYC).", "Together these used 10 vCPU-hours."]}}